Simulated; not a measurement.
{"material": "amorphous In₅₁Sn₃₆Ga₁₃ oxide", "family": "amorphous oxide semiconductors", "design": {"base": "In", "second": "Ga", "second_percent": 13, "third": "Sn", "third_percent": 36, "fourth": null, "fourth_percent": 0}, "nominal_atomic_percent": {"Ga": 4.85, "In": 19.03, "O": 62.69, "Sn": 13.43}, "method": "One cell of this glass, which learned potentials quenched from the melt and DFT then relaxed. One cell's values scatter about the glass's. Springs kept the hot anions from pairing. So fast a quench leaves more disorder than a real glass has, and the composition may really crystallise or unmix. VASP then calculated the cells in r²SCAN+rVV10 at one k-point, without spin. A cell counts as relaxed if no force is over 0.15 eV/Å. A learned potential proposes how the ions follow a strain or a field, and directions in which it slides are pinned. That can leave one cell's modulus a fifth too high. The moduli are Voigt's averages, an upper bound. Neighbours are counted within 1.32 times the cation's usual distance to its three nearest anions, and their means are over the cations. The mean bond length averages each kind of bond's median. The formation energy is from the elements' crystals and molecules, whose runs had their own cutoff and k-meshes, with no correction. The electrons' responses are plain r²SCAN's. ε∞ is from our DFT code, by perturbation theory on a 3×3×3 mesh, with the cells as VASP had relaxed them. The ions' part of κ is VASP's, with Born charges from a finite field at one k-point. The spectrum is VASP's, of independent electrons on a 3×3×3 mesh, with the empty bands raised by HSE06's shift. Tauc's line is fitted where α is 30,000 to 200,000 per cm, and no gap is given where it ends well below the cells' lowest transitions. The index is at 633 nm, from our DFT code's ε∞, with that spectrum's dispersion.", "check_against_measurements": {"summary": "Against measurements on dense films and bulk glasses of oxides and oxynitrides, this method's mean error, and its root-mean-square error in a change, were: density 1% low and 5% (45 cases); Young's modulus 18% low and 21% (29 cases); index 1% high and 3% (34 cases); dielectric constant κ 3% low and 37% (76 cases); Tauc gap 13% low and 23% (31 cases, and 1 with no value). Over amorphous materials of all sorts, they were 1% high and 2% for 50 bond lengths, and 1% high and 13% for 53 coordination numbers. No formation energy or thermal conductivity was compared. Those cases had ε∞ from VASP's finite field at one k-point, so the index and κ with our DFT code's ε∞ haven't been compared with measurements.", "properties": {"density": {"bar": "met", "least_change_taken_as_resolved": "12%"}, "Young's modulus": {"bar": "missed, with an error in a change of 21% (23% among films), against a bar of 11% and 64% for predicting no change", "least_change_taken_as_resolved": "26%"}, "refractive index": {"bar": "missed, with an error in a change of 4.1% among films, against a bar of 3.5% and 19% for predicting no change", "least_change_taken_as_resolved": "7%"}, "dielectric constant κ": {"bar": "missed, with an error in a change of 37% (45% among films), against a bar of 15% and 90% for predicting no change", "least_change_taken_as_resolved": "57%"}, "mean bond length": {"bar": "missed, with an error in a change of 2.7% among films, against a bar of 2% and 22% for predicting no change", "least_change_taken_as_resolved": "4%"}, "mean coordination number": {"bar": "missed, with an error in a change of 13% (15% among films), against a bar of 10% and 69% for predicting no change", "least_change_taken_as_resolved": "17%"}}}, "atoms_in_the_cell": {"Ga": 5, "In": 19, "O": 62, "Sn": 13}, "density_g_per_cm3": 6.494, "youngs_modulus_gpa": 121.043, "mean_coordination": 5.459, "mean_bond_length_angstrom": 2.085, "formation_energy_ev_per_atom": -1.814, "static_dielectric_constant": 13.724, "refractive_index": 2.116, "bulk_modulus_gpa": 113.957, "shear_modulus_gpa": 45.747, "electronic_dielectric_constant": 4.245, "hse06_gap_between_levels_at_gamma_ev": 2.388, "failures": [], "structure_from_the_learned_potential": {"cubic_cell_side_angstrom": 10.924, "positions_angstrom": {"Ga": [[10.089, 3.293, 9.501], [3.485, 7.878, 0.591], [4.573, 5.649, 9.685], [3.193, 0.061, 9.049], [7.088, 7.265, 10.186]], "In": [[3.495, 1.407, 5.992], [1.81, 4.86, 5.393], [4.565, 2.311, 10.709], [7.256, 4.261, 8.991], [8.024, 4.877, 4.315], [0.061, 6.48, 8.079], [5.755, 9.944, 0.232], [2.084, 3.782, 8.68], [1.116, 7.415, 2.308], [0.082, 3.767, 2.575], [7.712, 7.083, 6.657], [7.158, 3.895, 1.222], [8.811, 0.223, 9.843], [1.172, 1.284, 0.275], [6.522, 7.289, 2.429], [0.604, 10.299, 7.11], [4.985, 2.177, 3.107], [9.842, 6.031, 0.181], [6.871, 1.79, 6.583]], "O": [[3.454, 7.066, 9.85], [10.571, 2.238, 3.893], [3.773, 5.614, 5.003], [5.265, 0.272, 6.458], [1.789, 10.528, 10.143], [8.565, 6.865, 4.597], [1.955, 5.838, 7.465], [2.518, 8.795, 3.22], [7.467, 0.485, 8.178], [6.749, 5.313, 2.715], [1.56, 8.054, 0.436], [8.326, 2.937, 5.362], [5.532, 7.822, 0.656], [6.685, 5.393, 5.853], [7.784, 6.341, 8.598], [6.516, 2.849, 10.465], [2.37, 0.73, 4.364], [7.365, 9.116, 3.067], [6.922, 2.114, 2.445], [5.276, 8.071, 3.999], [8.897, 3.73, 2.721], [6.841, 8.966, 9.478], [3.729, 1.38, 1.583], [2.015, 4.11, 3.394], [4.145, 9.285, 8.539], [5.875, 3.333, 7.657], [0.039, 5.708, 1.835], [3.043, 3.467, 6.701], [10.121, 1.781, 10.557], [3.841, 9.667, 0.985], [0.436, 2.651, 8.102], [2.424, 0.339, 7.383], [0.221, 4.868, 9.509], [10.24, 10.159, 8.673], [1.341, 3.297, 0.935], [7.617, 10.674, 0.661], [10.243, 8.348, 2.865], [6.208, 5.566, 10.451], [4.882, 0.023, 3.608], [2.77, 1.933, 9.682], [1.225, 6.802, 4.463], [10.566, 0.919, 5.992], [4.651, 5.961, 7.831], [5.053, 2.758, 5.106], [3.332, 8.431, 6.131], [7.429, 0.55, 4.898], [0.34, 9.543, 5.146], [3.149, 6.456, 1.908], [9.849, 7.547, 6.738], [10.711, 4.565, 5.777], [8.212, 7.459, 0.827], [10.118, 9.969, 0.361], [3.444, 4.349, 10.314], [10.162, 7.464, 9.718], [1.188, 0.171, 2.125], [4.992, 0.394, 9.67], [9.473, 0.094, 3.035], [1.33, 8.423, 8.208], [4.724, 3.744, 1.684], [8.754, 4.331, 10.664], [8.832, 3.167, 8.057], [6.694, 8.907, 6.41]], "Sn": [[3.414, 7.512, 4.447], [8.886, 9.473, 1.803], [10.147, 2.802, 6.485], [5.96, 10.044, 8.012], [3.177, 7.584, 7.886], [8.501, 1.764, 3.601], [10.355, 7.772, 4.812], [0.438, 9.051, 10.013], [4.913, 4.528, 6.32], [2.895, 4.468, 1.572], [3.114, 10.642, 2.601], [6.223, 9.857, 4.636], [0.369, 0.356, 4.032]]}}, "structure_relaxed_by_dft": {"cubic_cell_side_angstrom": 10.9, "positions_angstrom": {"Ga": [[10.067, 3.293, 9.491], [3.489, 7.857, 0.594], [4.586, 5.64, 9.668], [3.182, 0.045, 9.015], [7.112, 7.249, 10.163]], "In": [[3.489, 1.403, 5.984], [1.801, 4.846, 5.381], [4.564, 2.298, 10.667], [7.235, 4.243, 8.972], [8.009, 4.862, 4.305], [0.04, 6.453, 8.044], [5.744, 9.922, 0.25], [2.088, 3.781, 8.662], [1.111, 7.417, 2.299], [0.087, 3.746, 2.566], [7.679, 7.072, 6.64], [7.144, 3.889, 1.216], [8.783, 0.236, 9.821], [1.177, 1.271, 0.264], [6.532, 7.276, 2.437], [0.587, 10.261, 7.088], [4.962, 2.186, 3.105], [9.849, 6.02, 0.187], [6.857, 1.793, 6.575]], "O": [[3.464, 7.059, 9.823], [10.564, 2.252, 3.922], [3.77, 5.595, 4.985], [5.251, 0.27, 6.444], [1.787, 10.483, 10.124], [8.527, 6.856, 4.561], [1.944, 5.82, 7.44], [2.508, 8.787, 3.218], [7.46, 0.486, 8.151], [6.735, 5.297, 2.713], [1.543, 7.998, 0.408], [8.306, 2.94, 5.352], [5.529, 7.804, 0.664], [6.679, 5.365, 5.854], [7.774, 6.313, 8.569], [6.521, 2.815, 10.439], [2.36, 0.737, 4.361], [7.347, 9.122, 3.066], [6.898, 2.111, 2.45], [5.272, 8.053, 3.996], [8.883, 3.714, 2.701], [6.842, 8.95, 9.457], [3.708, 1.387, 1.566], [2.026, 4.075, 3.392], [4.137, 9.252, 8.495], [5.836, 3.315, 7.663], [0.061, 5.689, 1.843], [3.032, 3.455, 6.682], [10.101, 1.776, 10.543], [3.823, 9.652, 0.984], [0.44, 2.655, 8.08], [2.404, 0.326, 7.35], [0.239, 4.867, 9.502], [10.209, 10.157, 8.656], [1.336, 3.287, 0.923], [7.6, 10.661, 0.662], [10.216, 8.34, 2.857], [6.217, 5.548, 10.457], [4.865, 0.033, 3.603], [2.769, 1.923, 9.639], [1.201, 6.773, 4.453], [10.514, 0.909, 5.991], [4.645, 5.946, 7.806], [5.07, 2.754, 5.105], [3.302, 8.397, 6.1], [7.426, 0.542, 4.898], [0.314, 9.522, 5.126], [3.152, 6.447, 1.931], [9.807, 7.546, 6.717], [10.669, 4.581, 5.803], [8.216, 7.452, 0.842], [10.103, 9.954, 0.36], [3.439, 4.348, 10.298], [10.107, 7.447, 9.677], [1.176, 0.179, 2.125], [4.99, 0.376, 9.645], [9.458, 0.117, 3.018], [1.315, 8.395, 8.177], [4.727, 3.745, 1.676], [8.743, 4.328, 10.64], [8.803, 3.153, 8.038], [6.678, 8.892, 6.401]], "Sn": [[3.414, 7.481, 4.414], [8.868, 9.465, 1.799], [10.121, 2.796, 6.473], [5.95, 10.027, 8.003], [3.16, 7.556, 7.858], [8.476, 1.766, 3.603], [10.321, 7.749, 4.795], [0.42, 9.021, 9.98], [4.902, 4.511, 6.303], [2.892, 4.459, 1.567], [3.102, 10.629, 2.597], [6.2, 9.846, 4.632], [0.364, 0.361, 4.028]]}}, "run_times": ["r²SCAN response to a field in our DFT code, 4 runs (99 to 102 atoms): 28 to 36 s each on one H100."]}